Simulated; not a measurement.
{"formula": "Sr4V3O10", "space_group": "Immm", "property": "vacancy", "of": {"defect": "V vacancy", "charge": 0}, "method": {"name": "r²SCAN+U (U = 1 eV on V) supercell, relaxed in a fixed cell", "program": "dft"}, "notes": ["An element's sites are numbered in the order in which the structure lists them.", "The remaining notes are on the crystal's structure and ground state.", "r²SCAN+U can choose the wrong magnetic order, or give one to a crystal that really has none.", "A U can give moments to a compound with one d electron that really has none, as it does the metal SrVO₃, and VO₂, whose ions really pair.", "With a U, an order of the d orbitals can distort a crystal far more than it really does."], "caution": "The crystal's structure or ground state is in some doubt; see the notes after the results.", "values": {"formation_energy_with_its_atom_put_in_its_element_eV": null, "element_as": null, "change_of_net_moment_muB": null}, "structure": {"cell": {"a": 3.845, "b": 3.898, "c": 27.655}, "sites": [["Sr", "4i", 0, 0, 0.2988], ["Sr", "4i", 0, 0, 0.4306], ["V", "2a", 0, 0, 0], ["V", "4i", 0, 0, 0.1389], ["O", "2b", 0, 0.5, 0.5], ["O", "2d", 0.5, 0, 0.5], ["O", "4i", 0, 0, 0.0718], ["O", "4i", 0, 0, 0.2078], ["O", "4j", 0.5, 0, 0.1389], ["O", "4j", 0.5, 0, 0.3609]], "relaxed_in": "r²SCAN+U (U = 1 eV on V)", "starting_structure": "a calculated one from the Materials Project"}, "ground_state": {"method": "r²SCAN+U", "program": "dft", "energy_above_hull_meV_per_atom": 10, "magnetic_order": "antiferromagnetic"}, "notes_on_the_results": {"notes": ["Its energy isn't settled. The crystal itself has a lower form, into which the defect lets it relax. With the atom put back, the supercell of 102 atoms relaxes to 4 meV per atom under the crystal, or 0.39 eV in all. There O has moved furthest, by 0.13 Å, and to within 0.1 Å the space group is P-1. In a metal, so small a gain may come from the sampling of k-points. It changes the moments of atoms over 5.4 Å away by up to 0.5 μB, so the supercell has left the crystal's magnetic state. In a supercell of 102 atoms that repeats every 8.7 Å, the calculation gave 4.83 eV for the vacancy on V1, against V's fitted energy. The vacancy is set against the supercell relaxed without it, which lies 0.39 eV under the undistorted crystal. The cell's net moment changed by 1.00 μB. A lone vacancy's energy in this crystal may be very different, so nothing here counts as a value. A learned potential (PET-OMat) gave DFT its first guess.", "The remaining notes are on the crystal's structure and ground state.", "The crystal's structure is within 0.1 Å of space group I4/mmm.", "The crystal's relaxation began in space group I4/mmm with 17 atoms in the primitive cell, and didn't keep that symmetry.", "The crystal comes out as a metal with its U, which suits insulators: a U favours moments, and an order of charges or orbitals that would open a gap can be missed."]}, "run_times": {"this_property": ["The learned potential PET-OMat, relaxations of a supercell with a vacancy (101 atoms, 2 defect positions): 47 s on 16 vCPUs (Intel Xeon).", "r²SCAN+U relaxation in a fixed cell, 3 runs (12 k-points, spin-polarised): from 28 min (101 atoms, 13 steps) to 49 min (102 atoms, 11 steps) on 16 vCPUs, summing to 2.0 h.", "r²SCAN+U relaxation in a fixed cell, with its SCF unconverged (101 atoms, 12 k-points, spin-polarised): 18 min on 16 vCPUs (AMD EPYC).", "r²SCAN+U relaxation in a fixed cell, unfinished (101 atoms, 12 k-points, spin-polarised): 5.0 h on 32 vCPUs (AMD EPYC).", "r²SCAN+U single point, 3 runs (spin-polarised): from 2.0 min (34 atoms, 420 k-points) to 60 min (101 atoms, 140 k-points) on 32 vCPUs, summing to 98 min.", "r²SCAN+U single point, 2 runs (spin-polarised): 26 s (34 atoms, 36 k-points) and 4.2 min (101 atoms, 12 k-points) on 16 vCPUs (AMD EPYC).", "Together these used 251 vCPU-hours.", "Its runs, timed or not, include those on the perfect crystal, but not any shared ones behind its element's energy."]}}